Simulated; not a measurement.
{"formula": "CaBeNbN3", "space_group": "P2_1/m", "property": "effective masses", "method": {"name": "r²SCAN without spin–orbit coupling or phonons, as the bare bands' conductivity masses, averaged over each edge's carriers at 300 K", "program": "The DFT code and BoltzTraP2 26.3.1", "known_error": "In our tests against HSE06 with spin–orbit coupling, r²SCAN's mean masses were 8% off for the electrons of 12 semiconductors and 13% off for the holes of nine, which were mostly too light."}, "notes": ["A carrier's mass is the harmonic mean over directions.", "The distance to the next band is the least at one k-point, among the states within 0.1 eV of the edge.", "Coordinates of k are in the reciprocal axes of the conventional cell.", "The remaining notes are on the crystal's structure and ground state.", "The gap in r²SCAN is typically 20 to 30% too narrow, by our tests."], "structure": {"cell": {"a": 6.725, "b": 3.108, "c": 6.826, "beta": 104.74}, "sites": [["Ca", "2e", 0.1897, 0.25, 0.2222], ["Be", "2e", 0.0789, 0.25, 0.5985], ["Nb", "2e", 0.6662, 0.25, 0.1716], ["N", "2e", 0.1309, 0.25, 0.8542], ["N", "2e", 0.5486, 0.25, 0.8403], ["N", "2e", 0.8259, 0.25, 0.4706]], "relaxed_in": "r²SCAN", "starting_structure": "a calculated one from the Alexandria database"}, "values": {"electron_mass_mₑ": 0.81, "electron_masses_by_direction_mₑ": {"along b": 0.46, "at 5° from a": 0.73, "at 5° from the normal to the ab plane": 6.2}, "electron_density_of_states_mass_mₑ": 1.2, "effective_density_of_conduction_states_at_300_K_per_cm3": 3.3e+19, "conduction_bottom_at": "Γ", "distance_to_the_next_conduction_band_eV": 0.38, "hole_mass_mₑ": 0.6, "hole_masses_by_direction_mₑ": {"along b": 0.24, "along a": 1.2, "normal to the ab plane": 23}, "hole_density_of_states_mass_mₑ": 2.2, "effective_density_of_valence_states_at_300_K_per_cm3": 8.2e+19, "valence_top_at": "zone-boundary point k = (0, 0, 0.5)", "distance_to_the_next_valence_band_eV": 0.03}, "ground_state": {"method": "r²SCAN", "program": "dft", "energy_above_hull_meV_per_atom": 34, "magnetic_order": "none"}, "notes_on_the_results": {"notes": ["The valence band comes within 0.02 eV of its top at Γ too."]}, "run_times": {"this_property": ["r²SCAN single point with band energies, 2 runs (12 atoms, 72 k-points): 9 s (bands at 1 k-point) and 24 s (bands at 104 k-points) on 4 vCPUs (Intel Xeon).", "r²SCAN single point with band energies, 4 runs (12 atoms, 72 k-points): from 8 s (bands at 283 k-points) to 15 s (bands at 320 k-points) on 16 vCPUs (Intel Xeon), summing to 47 s.", "BoltzTraP2, band interpolation and Boltzmann transport (12 atoms, 4 bands, 623 irreducible k-points): 10 s on 4 vCPUs (AMD EPYC).", "Together these used 15 vCPU-minutes."]}}